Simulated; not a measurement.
{"formula": "RbBaPuO4", "space_group": "I4mm", "property": "magnetic ground state among collinear orders", "method": {"name": "r²SCAN", "program": "dft", "known_error": "On compounds of Ce, Yb and the actinides in our tests, it told rightly whether a magnet has a net moment or is an antiferromagnet in 29 of 41, and gave moments to 30 of 43 that have no magnetic order."}, "notes": ["The moments are spins alone, and a site's is that within a sphere whose radius is about 0.4 of its atom's shortest bond.", "A label such as O1 counts that element's sites, in the structure's order.", "The values with spin–orbit coupling rest on a further run, with no atom moved and the spins started along c. All the others leave it out. A small change in an actinide's spin doesn't show that the coupling matters little.", "A partly filled 5f shell has several states in r²SCAN, and a calculation can end in one that is up to 0.1 eV per atom above the lowest, with another gap and another ranking of the magnetic orders.", "The moments on plutonium are the spins alone, without the orbital moment, which opposes the spin and is usually as large or larger. The real moments on plutonium, and their order, may be quite different, or they may vanish.", "r²SCAN puts the filled 5f levels of plutonium too high and the empty ones too low, so the real gap may be much wider than r²SCAN's, as it was by 1.5 to 2 eV in our tests of three dioxides."], "caution": "Some of these results are doubtful; see the notes after them.", "values": {"magnetic_order": "antiferromagnetic", "kind_of_order_is_decided_in_this_method": true, "net_moment_μB_per_formula_unit": 0.0, "site_moments_μB": {"Pu": [2.71, -2.71], "O1": [0.12, -0.12], "O2": [0.13, -0.13], "O3": [0.05, -0.05, 0.0]}, "with_spin_orbit": {"sizes_of_spin_moments_μB": {"Pu": 2.55}}, "without_it_on_the_same_k_points": {"sizes_of_spin_moments_μB": {"Pu": 2.71}}, "list_of_orders_from_another_structure_or_filling": [{"order": "the ground state's order (spins opposed in half of the Pu–Pu pairs at 4.39 Å and half at 7.36 Å)", "energy_meV_per_magnetic_atom": -147}, {"order": "spins opposed in all of the Pu–Pu pairs at 4.39 Å and half at 7.36 Å", "energy_meV_per_magnetic_atom": -141}, {"order": "parallel spins", "energy_meV_per_magnetic_atom": 0}, {"order": "spins opposed in none of the Pu–Pu pairs at 4.39 Å and all at 7.36 Å", "energy_meV_per_magnetic_atom": 0.2}]}, "structure": {"cell": {"a": 4.42, "c": 13.282}, "sites": [["Rb", "2a", 0, 0, 0], ["Ba", "2a", 0, 0, 0.2897], ["Pu", "2a", 0, 0, 0.644], ["O", "2a", 0, 0, 0.4936], ["O", "2a", 0, 0, 0.7949], ["O", "4b", 0, 0.5, 0.1574]], "relaxed_in": "r²SCAN", "starting_structure": "a calculated one from the Alexandria database"}, "ground_state": {"method": "r²SCAN", "program": "dft", "energy_above_hull_meV_per_atom": 0}, "notes_on_the_results": {"notes": ["By their coarse meshes of k-points, the list's energies can be several meV off.", "Spins are opposed in half of the Pu–Pu pairs at 4.42 Å and in all at 6.25 Å. The spins form alternating (101) layers, 4.2 Å apart. The pairs that O bridges at over 140° are Pu–O–Pu at 4.42 Å (171°), half opposed.", "This is the lowest state found from nine collinear starts. The list's distances and energies, per Pu, are from rougher runs with fewer k-points, on the structure to which parallel spins first relaxed. With the two compared states relaxed and with the full k-points, this state lies 9.3 meV per Pu below parallel spins. The list leaves out the state without moments, which lies at +1403. In the list, the states at 0 and +0.2 are metals.", "Parallel spins gain 172 meV per Pu on leaving the crystal's symmetry, under which the electrons share a degenerate level's orbitals equally. That comes from filling some of those orbitals rather than others, together with the distortion, and mostly from the filling if the atoms hardly move. The comparison of the orders allows for it.", "Spin–orbit coupling, which the search of orders leaves out, splits an f shell's levels by itself, so the real crystal may gain nothing by distorting.", "In its magnetic order, a distortion shifts atoms by up to 0.02 Å, which is averaged out in the structure that is given.", "The list is from before parallel spins gained 172 meV per Pu, so its differences hold much of that gain, and aren't couplings of the spins."]}}